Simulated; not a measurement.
{"material": "amorphous Si₇₉C₁₃H₈ at 2.347 g/cm³", "family": "covalent amorphous films", "design": {"base": "Si", "second": "H", "second_percent": 8, "third": "C", "third_percent": 13, "fourth": null, "fourth_percent": 0, "packing": 100}, "nominal_atomic_percent": {"C": 13.0, "H": 8.0, "Si": 79.0}, "method": "One cell of this glass, which learned potentials quenched from the melt and DFT then relaxed. One cell's values scatter about the glass's. Springs hindered gas molecules from forming while it was hot, and where there is Si they also hinder any O from bonding to C or H. The density is an input. So fast a quench leaves far more dangling bonds than a real film has, and the composition may really crystallise or unmix. VASP then calculated the cells in r²SCAN+rVV10 at one k-point, without spin. A cell counts as relaxed if no force is over 0.15 eV/Å. A learned potential proposes how the ions follow a strain or a field, and directions in which it slides are pinned. That can leave one cell's modulus a fifth too high. The moduli are Voigt's averages, an upper bound. Neighbours are counted within 0.4 Å of the sum of their covalent radii but not across four-membered rings, and their means are over the atoms other than hydrogen. The mean bond length averages each kind of bond's median, and leaves out bonds to hydrogen. The formation energy is from the elements' crystals and molecules, whose runs had their own cutoff and k-meshes, with no correction. The electrons' responses are plain r²SCAN's. The spectrum is of independent electrons on a finer mesh, with the empty bands raised by HSE06's shift. The index is at 633 nm, from ε∞ in a finite field, with that spectrum's dispersion. A defect's absorption can pull a cell's index below √ε∞.", "check_against_measurements": {"summary": "Against measurements on deposited films, at their measured densities, this method's mean error, and its root-mean-square error in a change, were: Young's modulus 15% high and 31% (9 cases, and 4 with no value); index 31% high and 76% (10 cases, and 7 with no value); dielectric constant κ 4% low and 23% (13 cases, and 1 with no value). Over amorphous materials of all sorts, they were 1% high and 2% for 50 bond lengths, and 1% high and 13% for 53 coordination numbers. The index did no better than predicting no change. No formation energy or thermal conductivity was compared.", "properties": {"Young's modulus": {"bar": "missed, with an error in a change of 31%, against a bar of 22% and 143% for predicting no change", "least_change_taken_as_resolved": "37%"}, "dielectric constant κ": {"bar": "missed, with an error in a change of 23%, against a bar of 15% and 40% for predicting no change", "least_change_taken_as_resolved": "27%"}, "mean bond length": {"bar": "missed, with an error in a change of 2.7% among films, against a bar of 2% and 22% for predicting no change", "least_change_taken_as_resolved": "4%"}, "mean coordination number": {"bar": "missed, with an error in a change of 13% (15% among films), against a bar of 10% and 69% for predicting no change", "least_change_taken_as_resolved": "17%"}}, "failed": {"refractive index": "an error in a change of 76%, against a bar of 3.5% and 18% for predicting no change"}}, "atoms_in_the_cell": {"C": 14, "H": 8, "Si": 83}, "density_g_per_cm3": 2.347, "youngs_modulus_gpa": 127.762, "mean_coordination": 3.959, "mean_bond_length_angstrom": 2.24, "formation_energy_ev_per_atom": 0.226, "pressure_gpa": -2.085, "bulk_modulus_gpa": 74.896, "shear_modulus_gpa": 52.547, "failures": [], "structure_from_the_learned_potential": {"cubic_cell_side_angstrom": 12.105, "positions_angstrom": {"C": [[3.988, 8.255, 11.093], [5.743, 1.048, 7.805], [12.034, 9.776, 8.534], [6.592, 1.89, 10.762], [0.872, 12.038, 10.654], [8.732, 0.552, 9.087], [2.946, 10.517, 9.201], [3.294, 11.026, 0.162], [5.634, 10.933, 10.102], [1.479, 5.993, 10.177], [1.074, 9.063, 11.113], [10.349, 10.529, 10.76], [2.123, 7.75, 8.065], [3.685, 1.24, 10.234]], "H": [[3.017, 5.425, 1.396], [8.074, 2.139, 7.047], [4.966, 8.84, 4.477], [0.247, 3.408, 2.758], [9.674, 7.61, 1.857], [6.432, 8.549, 6.287], [9.472, 6.7, 11.547], [10.561, 6.627, 4.971]], "Si": [[3.357, 4.635, 4.783], [11.234, 8.878, 11.193], [0.177, 9.197, 3.203], [11.751, 3.098, 9.55], [3.708, 6.641, 8.152], [7.171, 1.921, 2.115], [2.11, 6.607, 1.237], [11.972, 6.048, 1.139], [2.192, 7.504, 11.256], [5.844, 7.826, 5.12], [10.229, 3.536, 6.57], [7.631, 0.819, 7.575], [0.664, 6.629, 8.536], [6.341, 0.72, 0.279], [0.554, 11.332, 2.228], [4.729, 12.024, 6.569], [7.868, 5.697, 2.111], [5.926, 11.108, 2.599], [2.341, 8.824, 6.509], [3.283, 8.25, 2.405], [8.021, 9.671, 7.794], [0.078, 5.09, 6.721], [6.721, 4.694, 6.747], [1.203, 5.676, 4.678], [3.714, 10.557, 1.969], [9.112, 7.607, 7.673], [9.604, 7.707, 5.357], [1.78, 3.097, 0.16], [6.376, 2.2, 4.476], [7.74, 7.486, 3.8], [10.524, 0.204, 2.907], [9.482, 2.175, 2.083], [11.604, 11.264, 9.631], [2.478, 0.199, 3.164], [5.92, 9.548, 8.779], [6.167, 11.916, 4.76], [11.006, 9.639, 5.118], [7.047, 10.776, 11.349], [0.453, 4.857, 11.304], [0.452, 10.201, 6.795], [11.197, 1.334, 6.477], [7.555, 9.467, 2.538], [1.392, 3.557, 7.861], [10.013, 1.682, 11.976], [10.523, 0.908, 8.612], [10.142, 11.807, 5.134], [8.068, 6.656, 12.057], [4.807, 6.003, 6.102], [3.546, 3.107, 10.669], [6.227, 4.024, 1.555], [1.428, 10.794, 11.992], [4.616, 3.378, 3.154], [1.942, 7.935, 4.314], [11.057, 8.158, 8.927], [3.951, 0.68, 0.012], [8.407, 2.02, 10.206], [5.802, 3.584, 11.297], [7.07, 8.727, 0.423], [8.037, 11.296, 5.995], [3.146, 2.917, 6.34], [10.963, 8.231, 1.407], [4.871, 8.034, 0.655], [0.226, 1.596, 11.294], [9.602, 10.39, 1.993], [9.466, 4.303, 3.156], [11.794, 4.763, 3.066], [3.982, 10.122, 7.621], [2.286, 0.177, 9.414], [1.579, 9.26, 9.235], [1.169, 0.364, 7.086], [5.428, 2.691, 6.911], [2.729, 4.84, 9.278], [8.055, 5.605, 8.512], [5.42, 0.778, 9.642], [5.163, 7.498, 9.781], [8.789, 10.857, 9.708], [4.012, 10.157, 10.745], [9.534, 11.488, 0.009], [3.105, 2.038, 1.835], [9.512, 3.737, 8.84], [8.282, 3.745, 5.141], [2.803, 0.776, 5.503], [6.661, 5.723, 10.417]]}}, "structure_relaxed_by_dft": {"cubic_cell_side_angstrom": 12.105, "positions_angstrom": {"C": [[3.992, 8.24, 11.082], [5.756, 1.027, 7.773], [12.026, 9.784, 8.535], [6.611, 1.884, 10.754], [0.883, 12.042, 10.658], [8.753, 0.545, 9.036], [2.948, 10.516, 9.206], [3.302, 11.023, 0.167], [5.641, 10.935, 10.102], [1.461, 5.99, 10.193], [1.066, 9.063, 11.135], [10.345, 10.528, 10.762], [2.118, 7.735, 8.091], [3.691, 1.245, 10.222]], "H": [[3.004, 5.408, 1.493], [8.107, 2.122, 6.993], [4.981, 8.878, 4.578], [0.27, 3.379, 2.844], [9.619, 7.656, 1.878], [6.477, 8.456, 6.362], [9.503, 6.679, 11.549], [10.584, 6.643, 4.933]], "Si": [[3.329, 4.644, 4.783], [11.214, 8.862, 11.211], [0.178, 9.198, 3.166], [11.752, 3.165, 9.553], [3.708, 6.633, 8.164], [7.143, 2.021, 2.087], [2.104, 6.582, 1.262], [11.948, 6.042, 1.17], [2.19, 7.501, 11.267], [5.851, 7.818, 5.161], [10.239, 3.555, 6.544], [7.646, 0.81, 7.528], [0.638, 6.627, 8.556], [6.339, 0.733, 0.312], [0.475, 11.353, 2.205], [4.766, 11.982, 6.529], [7.852, 5.719, 2.106], [5.926, 11.086, 2.556], [2.356, 8.804, 6.521], [3.262, 8.286, 2.383], [8.028, 9.661, 7.783], [0.07, 5.12, 6.74], [6.714, 4.693, 6.756], [1.185, 5.711, 4.701], [3.7, 10.567, 1.977], [9.126, 7.594, 7.676], [9.614, 7.708, 5.344], [1.801, 3.077, 0.156], [6.355, 2.207, 4.465], [7.728, 7.477, 3.804], [10.45, 0.261, 2.905], [9.47, 2.232, 2.061], [11.606, 11.27, 9.646], [2.424, 0.177, 3.154], [5.938, 9.559, 8.779], [6.208, 11.902, 4.715], [11.008, 9.646, 5.091], [7.072, 10.79, 11.358], [0.477, 4.852, 11.354], [0.458, 10.18, 6.788], [11.247, 1.366, 6.469], [7.517, 9.438, 2.534], [1.393, 3.576, 7.854], [10.016, 1.686, 11.968], [10.546, 0.934, 8.603], [10.169, 11.838, 5.139], [8.092, 6.675, 12.05], [4.783, 5.992, 6.115], [3.567, 3.115, 10.647], [6.159, 4.126, 1.524], [1.43, 10.795, 11.997], [4.597, 3.389, 3.148], [1.954, 7.959, 4.321], [11.049, 8.157, 8.955], [3.96, 0.683, 0.009], [8.406, 2.012, 10.186], [5.822, 3.602, 11.279], [7.053, 8.72, 0.398], [8.068, 11.263, 5.973], [3.135, 2.899, 6.327], [10.937, 8.21, 1.414], [4.895, 7.804, 0.613], [0.22, 1.593, 11.287], [9.545, 10.425, 2.013], [9.465, 4.34, 3.156], [11.804, 4.745, 3.099], [3.991, 10.111, 7.624], [2.296, 0.171, 9.408], [1.572, 9.261, 9.253], [1.203, 0.328, 7.066], [5.414, 2.687, 6.902], [2.727, 4.839, 9.286], [8.057, 5.605, 8.526], [5.426, 0.773, 9.628], [5.186, 7.499, 9.76], [8.788, 10.851, 9.71], [4.019, 10.151, 10.748], [9.536, 11.492, 0.013], [3.101, 2.017, 1.835], [9.507, 3.721, 8.812], [8.259, 3.761, 5.13], [2.83, 0.745, 5.479], [6.674, 5.734, 10.431]]}}, "run_times": ["melt and quenches on learned NEPs in LAMMPS, and an anneal on PET-MAD-S 1.6, 6 runs (105 to 108 atoms): 4,857 to 6,970 s each on 4 vCPUs (AMD EPYC).", "r²SCAN+rVV10 relaxation in VASP, 6 runs (105 to 108 atoms): 425 to 1,924 s each on 16 vCPUs (AMD EPYC).", "r²SCAN response to a field in VASP (105 atoms): 2,877 s on 16 vCPUs (AMD EPYC).", "r²SCAN+rVV10 force constants in VASP (105 atoms): 1,168 s on 16 vCPUs (AMD EPYC).", "r²SCAN+rVV10 elastic constants in VASP, 6 runs (105 to 108 atoms): 952 to 1,846 s each on 16 vCPUs (AMD EPYC).", "HSE06 levels in VASP, 4 runs (105 to 108 atoms): 110 to 285 s each on 16 vCPUs (AMD EPYC).", "r²SCAN optical spectrum in VASP, 4 runs (105 to 108 atoms): 530 to 710 s each on 16 vCPUs (AMD EPYC).", "r²SCAN response to a field in VASP, with no result, 3 runs: 83 to 116 s each on 16 vCPUs (AMD EPYC)."]}